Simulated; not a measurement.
{"formula": "CsEuO2", "space_group": "P6_3/mmc", "property": "band gap", "method": {"name": "HSE06, without phonons or spin–orbit coupling", "program": "dft", "known_error": "We have no test on trivalent europium, whose empty 4f level may set the gap, and in our tests on three chalcogenides of divalent europium, whose gaps start from 4f levels, HSE06 was 1 to 1.5 eV narrower than the measured gap."}, "notes": ["The least direct gap is taken within one spin.", "HSE06 with spin–orbit coupling isn't set up here for magnets.", "Spin–orbit coupling, which is left out, splits a partly filled f shell, and may change this gap markedly.", "The remaining notes are on the crystal's structure and ground state.", "r²SCAN puts Eu's filled 4f levels too high, which narrows the gap of a compound of divalent Eu or closes it, and its volume can be 5% too small. It also binds trivalent Eu too weakly, by about 0.6 eV for each Eu atom beyond its usual error, in our test against measurement.", "r²SCAN can choose the wrong magnetic order, or give one to a crystal that really has none."], "caution": "The crystal's structure or ground state is in some doubt; see the notes after the results.", "values": {"band_gap_eV": 3.11, "gap_type": "indirect", "valence_top_at": "Γ", "conduction_bottom_at": "K", "least_direct_gap_eV": 3.45, "least_direct_gap_at": "Γ", "band_gap_with_spin_orbit_eV": null}, "structure": {"cell": {"a": 3.626, "c": 13.587}, "sites": [["Cs", "2c", "1/3", "2/3", 0.25], ["Eu", "2a", 0, 0, 0], ["O", "4f", "1/3", "2/3", 0.5831]], "relaxed_in": "r²SCAN", "starting_structure": "a calculated one, made by putting other elements into a structure from the Materials Project or the Crystallography Open Database and relaxing it with the learned potential PET-OMat"}, "ground_state": {"method": "r²SCAN", "program": "dft", "energy_above_hull_meV_per_atom": 0, "band_gap_eV": 0.23, "magnetic_order": "ferromagnetic", "kind_of_order_is_decided_in_this_method": false}, "notes_on_the_results": {"notes": ["Both edges belong to the majority spin.", "The remaining notes are on the crystal's structure and ground state.", "Its Eu has a moment of about 6 μB, which marks it as trivalent, or nearly so. The real trivalent ion has no moment in its ground state, since its orbital moment, which is left out here, cancels its spin. r²SCAN also puts its one empty majority-spin 4f level at or just above the Fermi level, which closes any real gap or makes it far too narrow.", "The magnetic order is undecided, since the lowest states are too close to rank with confidence."]}, "run_times": {"this_property": ["HSE06 single point with band energies (8 atoms, 72 k-points, bands at 2 k-points, spin-polarised): 19 s on 16 vCPUs (AMD EPYC)."]}}